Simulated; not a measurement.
{"formula": "RbCeSeS", "space_group": "R3m", "property": "relaxed structure and formation energy", "method": {"name": "r²SCAN+rVV10", "program": "dft"}, "notes": ["A learned potential took the relaxation's first steps, and DFT finished it. No distortion of lower symmetry was looked for, except any that an order of spins or orbitals brings, so the crystal may be unstable against one.", "The hull is built from a list of measured and predicted phases of these elements, in the same method. Most of those were relaxed by a learned potential and then loosely by DFT, which in a few left the potential's cell as it was.", "The formation energy is relative to bcc Rb, fcc Ce, trigonal Se and orthorhombic S₈.", "Our list of phases has no other structure of this formula, so none was compared.", "r²SCAN leaves the 4f electron of trivalent Ce at the Fermi level, which can make an insulator a metal. A partly filled 4f shell has several states in r²SCAN, and a calculation can end in one that is up to 0.1 eV per atom above the lowest.", "r²SCAN+rVV10 can choose the wrong magnetic order, or give one to a crystal that really has none.", "The moment on Ce is the spin alone, without the orbital moment, which opposes the spin and is usually larger."], "caution": "Some of these results are doubtful; see the notes after them.", "structure": {"cell": {"a": 4.315, "c": 23.213}, "sites": [["Rb", "3a", 0, 0, 0], ["Ce", "3a", 0, 0, 0.4947], ["Se", "3a", 0, 0, 0.2324], ["S", "3a", 0, 0, 0.765]], "relaxed_in": "r²SCAN+rVV10", "before_relaxation": {"source": "a calculated one from the Open Quantum Materials Database", "space_group": "R3m", "cell": {"a": 4.367, "c": 23.634}, "sites": [["Rb", "3a", 0, 0, 0], ["Ce", "3a", 0, 0, 0.4954], ["Se", "3a", 0, 0, 0.2341], ["S", "3a", 0, 0, 0.7658]]}}, "values": {"formation_energy_eV_per_atom": -2.068, "energy_above_hull_meV_per_atom": 4, "cohesive_energy_eV_per_atom": 4.81, "band_gap_eV": 0.89, "gap_is_direct": false, "least_direct_gap_eV": 0.91, "density_g_per_cm3": 4.48, "volume_Å3_per_atom": 31.19, "magnetic_order": "ferromagnetic", "kind_of_order_is_decided_in_this_method": false, "net_moment_μB_per_formula_unit": 1.0, "dimensions_of_bonding": 3, "is_polar": true, "nearest_neighbours_Å": {"Ce–S": 2.89, "Ce–Se": 2.99, "Rb–S": 3.38}, "neighbours": {"Rb": "3 S at 3.38 Å and 3 Se at 3.42 Å [RbS₃Se₃ octahedron, angles 78 to 101°]", "Ce": "3 S at 2.89 Å and 3 Se at 2.99 Å [CeS₃Se₃ octahedron, angles 85 to 97°]", "Se": "3 Ce at 2.99 Å and 3 Rb at 3.42 Å", "S": "3 Ce at 2.89 Å and 3 Rb at 3.38 Å"}, "lowest_mixture_of_other_formulas": [{"formula": "RbCeS2", "space_group": "R-3m", "share_of_atoms": 0.5, "formation_energy_eV_per_atom": -2.128, "structure_is_from": "the Materials Project"}, {"formula": "RbCeSe2", "space_group": "R-3m", "share_of_atoms": 0.5, "formation_energy_eV_per_atom": -2.017, "structure_is_from": "the Materials Project"}], "energy_above_that_mixture_meV_per_atom": 4}, "notes_on_the_results": {"notes": ["Another state ties with parallel spins, which are shown by convention.", "The lowest orders that were compared lie within 1 meV per magnetic atom of each other, so in this method the crystal would order only below about 10 K, if at all, unless other pairs of spins couple more strongly.", "Through its 3 Se and 3 S, Ce shares edges with 6 Ce. That count leaves out Rb.", "The magnetic order is undecided, since the lowest states are too close to rank with confidence.", "The gap depends on the order: in r²SCAN+rVV10 and on the same k-points, another state, with opposed spins and no net moment, has a gap that is 0.08 eV wider.", "The band gap is indirect, from a point near k = (0.33, 0.33, 0) to the zone-boundary point k = (0, 0.5, 1). Both edges of the gap belong to the majority spin. The least direct gap within one spin lies at the zone-boundary point k = (0, 0.5, 1). Here k is in the reciprocal axes of the conventional cell.", "Beside the open 4f shell of trivalent Ce, the gap in r²SCAN+rVV10 usually opens at the 4f levels, and one of this size was typically a third of HSE06's in our tests."], "on_the_method": {"known_error": "On compounds with a large volume per atom in our tests, it missed measured formation enthalpies by 0.06 eV per atom and volumes by 1.7% on average. Its competing phases and elements may have used any of our builds. Put on one zero, their energies agreed within 0.13 meV per atom in nine of ten, but about one magnetic run in fifty ended in another state."}}, "run_times": {"relaxation_and_ground_state": ["The learned potential PET-MAD, first guess at the structure, which DFT may not use (4 atoms): 11 s on 4 vCPUs (AMD EPYC).", "r²SCAN+rVV10 single point, 8 runs (spin-polarised): from 19 s (4 atoms, 108 k-points, light settings) to 1.7 min (4 atoms, 392 k-points) on 4 vCPUs (Intel Xeon), summing to 5.5 min.", "r²SCAN+rVV10 single point, 2 runs (16 atoms, spin-polarised): 43 s (32 k-points, light settings) and 2.0 min (108 k-points) on 16 vCPUs (AMD EPYC).", "r²SCAN+rVV10 relaxation (4 atoms, 196 k-points, spin-polarised, 5 steps): 2.1 min on 4 vCPUs (Intel Xeon).", "r²SCAN+rVV10 single point (4 atoms, 108 k-points, light settings): 6 s on 4 vCPUs (Intel Xeon).", "r²SCAN+rVV10 single point with band energies (4 atoms, 432 k-points, bands at 151 k-points, spin-polarised): 24 s on 16 vCPUs (AMD EPYC).", "r²SCAN+rVV10 single point with band energies (4 atoms, 432 k-points, bands at 29 k-points, spin-polarised): 63 s on 4 vCPUs (Intel Xeon).", "Together these used 85 vCPU-minutes."]}}